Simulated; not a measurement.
{"formula": "MgNi3Al2", "space_group": "P4/mmm", "property": "Bader charges", "method": {"name": "r²SCAN, with Bader's analysis of the density", "program": "our DFT code", "known_error": "In our tests on over 100 crystals, our DFT code's and VASP's mean charges of an element differed by 0.01 e in the median, and by about 0.3 e at most, in perchlorates, where our DFT code's match a calculation with all the electrons."}, "notes": ["Sites are numbered by element in the order of the structure's list, and are given only where an element's atoms differ by 0.05 e or more.", "A Bader charge is not an oxidation state: in a salt it's usually smaller, and in an alloy it also counts how the atoms share the space.", "Our own script averages the atoms' charges, and gives any maximum of the density on a bond between two like atoms of a non-metal or metalloid to those atoms.", "Electrons between the atoms, as in an electride, count as an atom's unless the density has a maximum there."], "values": {"mean_charges_e": {"Mg": 1.56, "Ni": -1.78, "Al": 1.89}, "charges_of_unlike_sites_e": {"Ni1": -1.74, "Ni2": -1.8}, "mean_basin_volumes_Å3": {"Mg": 5.5, "Ni": 19.2, "Al": 5.7}}, "structure": {"cell": {"a": 2.86, "c": 9.127}, "sites": [["Mg", "1a", 0, 0, 0], ["Ni", "1d", 0.5, 0.5, 0.5], ["Ni", "2h", 0.5, 0.5, 0.1935], ["Al", "2g", 0, 0, 0.3408]], "relaxed_in": "r²SCAN", "starting_structure": "a calculated one from the Alexandria database"}, "ground_state": {"method": "r²SCAN", "program": "our DFT code", "energy_above_hull_meV_per_atom": 3, "magnetic_order": "none"}, "run_times": {"this_property": ["Our DFT code, r²SCAN single point with Bader charges (6 atoms, 1,152 k-points): 19 s on 4 vCPUs (AMD EPYC)."]}}